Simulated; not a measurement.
{"formula": "ZnSnAs2", "space_group": "P-4m2", "property": "lattice thermal conductivity", "of": {"temperature_K": 600}, "method": {"name": "the phonons' Boltzmann equation with three-phonon, four-phonon and isotope scattering, and wave-like tunnelling between branches, on forces from r²SCAN+rVV10", "program": "The DFT code, phono3py 4.13 and FourPhonon 1.3, with our own scripts for the force constants", "known_error": "In our test of r²SCAN near 300 K on 44 crystals that are bonded in three dimensions, it lay typically 13% above single crystals' measured values and 50% above polycrystals', and one in ten was off by a factor of 2."}, "notes": ["The crystal is taken as perfectly ordered, and any mixing of its elements on one kind of site, as in a solid solution, would usually lower the conductivity, and greatly if their masses differ widely.", "The conductivity is a mean over directions, for the perfect lattice as it is at 0 K, whether or not that survives to this temperature.", "The force constants were fitted to the forces in 128 randomly displaced supercells, without the long-range forces of Born charges, for which the crystal's gap in r²SCAN+rVV10 is too narrow.", "The strongest bonds set the cubic forces' share, which says little of a loosely held atom.", "The carriers' medians are weighted by the heat that each mode carries, and that of the free path needn't be the product of the other two. These medians follow whichever modes still carry the heat, so more scattering can raise them.", "Branches are counted from the lowest at each wavevector.", "The phonons' mesh has 3,757 wavevectors, and a listed mode's share of the heat is that of all its equivalent wavevectors together. The modes nearest Γ also stand for the longer waves that the mesh misses, so their shares, and those of the lowest frequencies, depend on the mesh. The four-phonon rates are sampled at random, so the lifetime and share of a mode that is scattered mostly that way can be far off.", "Tunnelling between branches is in the conductivity, and is left out of the shares of the heat and of the medians.", "The grains' walls are taken to scatter every phonon. The values by axis within one grain have the bulk crystal's tunnelling.", "Wavevectors q are in the reciprocal axes of the conventional cell.", "The values leave out spin–orbit coupling.", "The remaining notes are on the crystal's structure and ground state.", "The ground state's two gaps alone don't show whether spin–orbit coupling has inverted the bands."], "caution": "The crystal's structure or ground state is in some doubt; see the notes after the results.", "values": {"conductivity_W_per_m_K": 9.3, "conductivity_by_axis_W_per_m_K": {"a": 9.8, "b": 9.8, "c": 8.4}, "isotopically_pure_conductivity_W_per_m_K": 9.5, "conductivity_in_100_nm_grains_W_per_m_K": 4.8, "conductivity_by_axis_within_one_100_nm_grain_W_per_m_K": {"a": 5.2, "b": 5.2, "c": 4.1}, "frequency_below_which_heat_is_carried_in_100_nm_grains_cm-1": {"50%": 57, "90%": 119}, "percent_of_heat_by_the_lowest_three_branches_in_100_nm_grains": 69, "lattice_thermal_diffusivity_mm2_per_s": 5.7, "isochoric_heat_capacity_MJ_per_m3_K": 1.64, "heat_carriers": {"median_free_path_nm": 99, "median_speed_km_per_s": 2.4, "median_lifetime_ps": 39, "percent_of_heat_capacity_that_carries_half_the_heat": 1.1}, "frequency_below_which_heat_is_carried_cm-1": {"50%": 43, "90%": 97}, "percent_of_heat_by_frequency_cm-1": {"0 to 20": 14, "20 to 40": 33, "40 to 60": 27, "60 to 80": 11, "80 to 100": 6, "100 to 120": 4, "120 to 140": 2, "over 140": 3}, "percent_of_heat_by_branch": {"1": 29, "2": 26, "3": 27, "4": 5, "5": 11, "6": 1, "7 to 12": 2}, "modes_that_carry_the_most_heat": [{"branch": 3, "at": "q = (1/17, 0, 1/13)", "equivalent_wavevectors": 8, "frequency_cm-1": 31, "speed_km_per_s": 4.7, "lifetime_ps": 99, "percent_of_heat": 3.4}, {"branch": 3, "at": "q = (1/17, 0, 0)", "equivalent_wavevectors": 4, "frequency_cm-1": 22, "speed_km_per_s": 4.6, "lifetime_ps": 170, "percent_of_heat": 3.4}, {"branch": 3, "at": "q = (1/17, 1/17, 0)", "equivalent_wavevectors": 4, "frequency_cm-1": 28, "speed_km_per_s": 4.2, "lifetime_ps": 190, "percent_of_heat": 2.6}, {"branch": 3, "at": "q = (1/17, 1/17, 1/13)", "equivalent_wavevectors": 8, "frequency_cm-1": 36, "speed_km_per_s": 4.4, "lifetime_ps": 87, "percent_of_heat": 2.3}, {"branch": 1, "at": "q = (1/17, 0, 0)", "equivalent_wavevectors": 4, "frequency_cm-1": 9, "speed_km_per_s": 2.0, "lifetime_ps": 520, "percent_of_heat": 1.9}, {"branch": 3, "at": "q = (0, 0, 1/13)", "equivalent_wavevectors": 2, "frequency_cm-1": 18, "speed_km_per_s": 4.2, "lifetime_ps": 250, "percent_of_heat": 1.9}, {"branch": 2, "at": "q = (1/17, 0, 1/13)", "equivalent_wavevectors": 8, "frequency_cm-1": 15, "speed_km_per_s": 2.3, "lifetime_ps": 210, "percent_of_heat": 1.8}, {"branch": 1, "at": "q = (1/17, 0, 1/13)", "equivalent_wavevectors": 8, "frequency_cm-1": 14, "speed_km_per_s": 2.1, "lifetime_ps": 240, "percent_of_heat": 1.7}], "heat_capacity_weighted_anharmonic_linewidth_percent_of_frequency": 2.5, "cubic_forces_at_classical_thermal_displacements_percent_of_harmonic": 24, "four_phonon_percent_of_heat_carrying_phonons_scattering": 22, "tunnelling_percent_of_conductivity": 1}, "structure": {"cell": {"a": 4.143, "c": 5.81}, "sites": [["Zn", "1a", 0, 0, 0], ["Sn", "1c", 0.5, 0.5, 0.5], ["As", "2g", 0, 0.5, 0.2244]], "relaxed_in": "r²SCAN+rVV10", "starting_structure": "a calculated one from the Materials Project"}, "ground_state": {"method": "r²SCAN+rVV10", "program": "dft", "energy_above_hull_meV_per_atom": 0, "magnetic_order": "none"}, "notes_on_the_results": {"notes": ["The conductivity would be 32% higher without four-phonon scattering, and 2% lower in the relaxation-time approximation.", "Our own correction for the longest sound waves, which phono3py's mesh samples poorly, gives 10% of the conductivity.", "By the fitted force constants, the lowest optical mode at Γ is 61 cm⁻¹, moving the atoms mostly perpendicular to c, with 39% of its kinetic energy on As, 33% on Zn and 29% on Sn; and the lowest mode of the waves that double the cell, at R, is 45 cm⁻¹, with 43% of its kinetic energy on As, 43% on Sn and 13% on Zn.", "A separate calculation of its harmonic spectrum, by frozen waves, found no imaginary mode at its own wavevectors.", "The remaining notes are on the crystal's structure and ground state.", "In r²SCAN+rVV10, a gap as narrow as this crystal's is often half the real one, or less."]}, "run_times": {"this_property": ["Drawing of randomly displaced supercells: 1 s on 4 vCPUs (AMD EPYC).", "r²SCAN+rVV10 single point, 130 runs: from 8 s (16 atoms, 45 k-points) to 43 s (32 atoms, 4×4×4 k-mesh) on 16 vCPUs (AMD EPYC), summing to 45 min.", "r²SCAN+rVV10 single point, 2 runs (16 atoms, 3×3×3 k-mesh): 23 to 24 s each on 4 vCPUs (AMD EPYC).", "phono3py and FourPhonon, phonon Boltzmann transport with three-phonon scattering and randomly sampled four-phonon processes, after a fit of force constants to given forces (4 atoms, 3,757 three-phonon q-points): 4.6 min on 16 vCPUs (AMD EPYC).", "Together these used 13 vCPU-hours."]}}